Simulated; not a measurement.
{"formula": "SrIrAl4", "space_group": "Pmma", "property": "Bader charges", "method": {"name": "r²SCAN, with Bader's analysis of the density", "program": "our DFT code", "known_error": "In our tests on over 100 crystals, our DFT code's and VASP's mean charges of an element differed by 0.01 e in the median, and by about 0.3 e at most, in perchlorates, where our DFT code's match a calculation with all the electrons."}, "notes": ["Sites are numbered by element in the order of the structure's list, and are given only where an element's atoms differ by 0.05 e or more.", "A Bader charge is not an oxidation state: in a salt it's usually smaller, and in an alloy it also counts how the atoms share the space.", "Our own script averages the atoms' charges, and gives any maximum of the density on a bond between two like atoms of a non-metal or metalloid to those atoms.", "Electrons between the atoms, as in an electride, count as an atom's unless the density has a maximum there.", "The values leave out spin–orbit coupling."], "structure": {"cell": {"a": 7.943, "b": 4.113, "c": 7.306}, "sites": [["Sr", "2e", 0.25, 0, 0.3912], ["Ir", "2e", 0.25, 0, 0.8217], ["Al", "2a", 0, 0, 0], ["Al", "2f", 0.25, 0.5, 0.0489], ["Al", "4j", 0.0695, 0.5, 0.7186]], "relaxed_in": "r²SCAN", "starting_structure": "a calculated one from the Alexandria database"}, "values": {"mean_charges_e": {"Sr": 1.3, "Ir": -5.18, "Al": 0.97}, "charges_of_unlike_sites_e": {"Al1": 1.71, "Al2": 0.68, "Al3": 0.75}, "mean_basin_volumes_Å3": {"Sr": 19.2, "Ir": 41.9, "Al": 14.6}}, "ground_state": {"method": "r²SCAN", "program": "our DFT code", "energy_above_hull_meV_per_atom": 13, "magnetic_order": "none"}, "run_times": {"this_property": ["Our DFT code, r²SCAN single point with Bader charges (12 atoms, 360 k-points): 39 s on 4 vCPUs (AMD EPYC)."]}}